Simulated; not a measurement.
{"formula": "CoPd2Cu", "space_group": "R3m", "property": "magnetic ground state among collinear orders", "method": {"name": "r²SCAN", "program": "dft", "known_error": "On metals of V to Ni other than oxides and halides in our tests, it told rightly whether a magnet has a net moment or is an antiferromagnet in 82 of 96, made strong magnets' net moments 14% too large on average, and gave moments to 13 of 22 that have no magnetic order. Its competing phases and elements may have used any of our builds. Put on one zero, their energies agreed within 0.13 meV per atom in nine of ten, but about one magnetic run in fifty ended in another state."}, "notes": ["The moments are spins alone, and a site's is that within a sphere whose radius is about 0.4 of its atom's shortest bond.", "A label such as Pd1 counts that element's sites, in the structure's order.", "Moments that are too large can reverse the polarisation's sign, as they do in iron.", "r²SCAN puts the magnetic metals Cr, Fe and Co too low in energy beside many of their compounds, so one that has been made can seem unstable, most of all where that element is among its competing phases.", "In our tests r²SCAN made most magnetic metals' net moments too large, a few by over half. A weak moment can be several times too large, and even a large one may not be real."], "caution": "Some of these results are doubtful; see the notes after them.", "values": {"magnetic_order": "ferromagnetic", "kind_of_order_is_decided_in_this_method": true, "net_moment_μB_per_formula_unit": 2.48, "magnetisation_T": 0.54, "site_moments_μB": {"Co": 2.21, "Pd1": 0.2, "Pd2": 0.19}, "spin_polarisation_at_fermi_level_percent": -67, "list_of_orders": [{"order": "parallel spins", "energy_meV_per_magnetic_atom": 0}, {"order": "spins opposed in none of the Co–Co pairs at 2.69 Å and all at 8.67 Å", "energy_meV_per_magnetic_atom": 10.2}, {"order": "spins opposed in 1/3 of the Co–Co pairs at 2.69 Å and 5/6 at 8.67 Å", "energy_meV_per_magnetic_atom": 79}, {"order": "spins opposed in 1/3 of the Co–Co pairs at 2.69 Å and 1/6 at 8.67 Å", "energy_meV_per_magnetic_atom": 80}]}, "structure": {"cell": {"a": 2.688, "c": 25.562}, "sites": [["Co", "3a", 0, 0, 0], ["Pd", "3a", 0, 0, 0.4158], ["Pd", "3a", 0, 0, 0.5841], ["Cu", "3a", 0, 0, 0.1667]], "relaxed_in": "r²SCAN", "starting_structure": "a calculated one from the Alexandria database"}, "ground_state": {"method": "r²SCAN", "program": "dft", "energy_above_hull_meV_per_atom": 98}, "notes_on_the_results": {"notes": ["By their coarse meshes of k-points, the list's energies can be several meV off.", "The polarisation is averaged over about 0.1 eV, and is negative since it favours the minority spin.", "Another structure of this formula, one built by analogy with a form of MnPd₂Cu, in space group Fm-3m, lies 81 meV per atom below the crystal.", "This is the lowest state found from eight collinear starts. The list's distances and energies, per Co, are from rougher runs with fewer k-points, on the structure relaxed from parallel spins. With the two compared states relaxed and with the full k-points, the best other state lies 12.7 meV per Co higher. The list leaves out further states, from +104 up."]}}